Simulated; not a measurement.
{"formula": "LiBr", "space_group": "Fm-3m", "property": "the formation energy and the cohesive energy", "method": {"name": "the RPA on formation and cohesion, starting from the crystal as relaxed in r²SCAN", "program": "VASP 6.6.1", "as_run": ["VASP calculated the energy by the RPA, with exact exchange, on r²SCAN's orbitals, for the structure that r²SCAN relaxed, and moved no atom."], "by_quantity": ["formation energy, cohesive energy: RPA"], "in_general": "Exact exchange plus correlation in the random-phase approximation (RPA), on r²SCAN's orbitals, for the relaxed crystal, its elements and most free atoms, without vibrations. It takes metals and magnets. In our tests it missed 41 measured formation enthalpies by 0.05 eV per atom on average, and r²SCAN by 0.07. Twelve light insulators' cohesive energies were 0.1 to 0.4 eV per atom below the measurements in Goldzak et al. (2022). VASP gives the exchange and correlation energies. In a second check, our DFT code repeats them for the crystal and most elements, but no free atom. Our own scripts combine and extrapolate runs with several cutoffs, k-meshes, boxes and frozen cores.", "caveats": ["The error is judged from the changes with the k-mesh and from tests against a second program. The cohesive energy's error also has an allowance for the free atoms, which is largest, and partly a guess, for an open d shell. Both errors leave out the RPA's own error.", "The RPA's orbitals, r²SCAN's and not PBEsol's, were chosen here partly because they matched measured energies and volumes slightly better, in tests that may have included this crystal."]}, "notes": ["VASP calculated the energy by the RPA, with exact exchange, on r²SCAN's orbitals, for the structure that r²SCAN relaxed, and moved no atom.", "The error is judged from the changes with the k-mesh and from tests against a second program. The cohesive energy's error also has an allowance for the free atoms, which is largest, and partly a guess, for an open d shell. Both errors leave out the RPA's own error. Between two forms of one formula the elements cancel, which usually leaves an error of 0.01 to 0.025 eV per atom. The calculations went as far as 125 k-points for LiBr."], "structure": {"cell": {"a": 5.481}, "sites": [["Li", "4a", 0, 0, 0], ["Br", "4b", 0.5, 0.5, 0.5]], "relaxed_in": "r²SCAN", "starting_structure": "a measured one from the Crystallography Open Database"}, "values": {"formation_energy_by_the_RPA_in_eV_per_atom": -1.78, "cohesive_energy_by_the_RPA_in_eV_per_atom": 3.08}, "notes_on_the_results": {"notes": ["Formation energy by the RPA: −1.78 ± 0.03 eV per atom, from bcc Li (space group Im-3m) and solid Br₂ (space group Cmce), whose energies were found beforehand. Solid Li and Br are as r²SCAN+rVV10 relaxed them.", "r²SCAN itself gives a formation energy of −1.736 eV per atom.", "Cohesive energy by the RPA: 3.08 ± 0.05 eV per atom, from free atoms, without zero-point motion. For comparison, it gives 1.43 for bcc Li and 1.17 for solid Br₂, in eV per atom.", "r²SCAN itself gives a cohesive energy of 3.19 eV per atom. On the same structure as the RPA, exact exchange alone gives 2.4 eV per atom. All of these leave out spin–orbit coupling, which lowers a free atom of Br, whose shell is open. That alone would make a measured cohesive energy lower, by up to about 0.08 eV per atom."], "on_the_method": {"uncertainty_of_the_calculation": {"formation energy": "0.03 eV per atom", "cohesive energy": "0.05 eV per atom"}}}, "run_times": {"this_calculation": ["Choice of k-meshes: 2 s on 4 vCPUs (AMD EPYC).", "VASP, r²SCAN ground state, 4 runs (2 atoms): from 7 s (4×4×4 k-mesh) to 13 s (864 k-points) on 16 vCPUs, summing to 37 s.", "VASP, RPA@r²SCAN total energy with its ground state (2 atoms, 4×4×4 k-mesh, 540 eV cutoff, all bands, 360 eV response cutoff): 4.0 min on 16 vCPUs (AMD EPYC).", "VASP, RPA@r²SCAN total energy at reduced cutoffs with its ground state, 2 runs (2 atoms, 400 eV cutoff, bands to 220 eV, 150 eV response cutoff): 17 s (4×4×4 k-mesh) and 28 s (5×5×5 k-mesh) on 16 vCPUs (AMD EPYC).", "Together these used 85 vCPU-minutes."]}}